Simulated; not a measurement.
{"property": "capture of carriers at a defect's level", "host": "zinc-blende InP", "formula": "InP", "space_group": "F-43m", "defect": "Ga on a site of P", "symbol": "Ga_P", "level": "(+2/+1)", "series": ["Capture at the levels of Ga_P in zinc-blende InP", "Capture at the (+2/+1) level of Ga_P in zinc-blende InP, alone and with a neighbouring defect", "Capture at the (+2/+1) level of defects on a site of P in zinc-blende InP", "Capture at the (+2/+1) level of Ga on an anion's site, in several hosts"], "method": "Every value is calculated by DFT, and not measured, in our plane-wave PAW DFT code. Each is under its method's name: the screened hybrid HSE06; DD-r²SCAN, which is r²SCAN with a share of 1/ε∞ = 0.103 of unscreened exact exchange; the middle-range hybrid HISS; or plain r²SCAN, whose gap is too narrow. The cell has 216 sites, on r²SCAN's lattice, with one mean-value k-point and smooth cutoffs centred on 300 eV (HSE06 and HISS) and 360 eV (DD-r²SCAN and r²SCAN). Each charge's start came from a search of many sites, shapes and spins in r²SCAN and HSE06, on an earlier build. HSE06 relaxed those starts. To find two states that a downhill path joins, one charge's structure is then given the other charge and relaxed. Each method relaxed both states at those spins, and followed each along the line through the minima, with closed shells kept unpolarised. Lower electronic states were searched for at both minima's structures, and not at the other points. The points take a looser SCF tolerance than the default, which moved a test's energy by under 0.2 meV. Where the carrier leaves its orbital on the defect, the difference of the two curves is extended as a straight line. Levels have Kumagai and Oba's correction (Phys. Rev. B 89, 195205), and count from that method's own band edges. The ions beyond the cell are added, as a second vibration that a point charge displaces, to the relaxation energies, Huang–Rhys factors, light, barriers and cross-sections. Cross-sections follow Alkauskas, Yan and Van de Walle (Phys. Rev. B 90, 075202), on each method's anharmonic curves. All take HSE06's electron–phonon coupling with the bands within 26 meV of the edge, uncorrected for the cell's charge, and a point charge's Sommerfeld factor at HSE06's harmonic mean mass. That analysis is by our own code. There is no spin–orbit coupling, dispersion term, vibrational entropy or narrowing of the gap by vibrations.", "lab_check": {"result": "This kind missed most of the marks that were set before it was compared with measurements. Only its levels passed. The figures are HSE06's, mostly for Si, Ge and GaN, and no gate oxide or silicon nitride was checked.", "levels": "Passed in HSE06 and DD-r²SCAN, and missed in the other two. 55 of 57 were found, and missed by 0.13 eV on average (10% of the gap), and by up to 0.67. DD-r²SCAN's missed by 0.13, HISS's by 0.18 and r²SCAN's by 0.28. Differences within a host missed by 0.14 eV, which is 90% of their mean size, though those over 0.2 eV had the right sign in 93% of pairs. The only three in oxides (Ga₂O₃ and ZnO) were all about 0.4 eV too shallow (34 to 71% of their depth). HSE06's gaps of GaN and AlN are 8% too narrow, and the other hybrids' 5 to 16% too wide. Oxides' gaps may be further off.", "relaxation_energies": "Missed. 20 were too large by 0.17 eV on average (53% of the measured mean), as an offset and not a factor, and the other hybrids' were larger still. In GaN about 0.07 eV of that comes from how the measured ones are defined. Changes within a host were good to 28%, and those over 0.1 eV had the right sign in 96% of pairs. Ten phonon energies were 37% too low, largely as they leave out the ions beyond the cell.", "light": "Missed. All 16 energies were too low, by 0.45 eV on average (17%; DD-r²SCAN's missed by 12% and HISS's by 11%) and by up to 1.3 in ZnO, though changes over 0.2 eV within a host all had the right sign. Ten widths in GaN were within 11% on average, but their order was unreliable.", "cross_sections": "Missed badly. 30 of 44 got a value. The 16 that release under three times their relaxation energy were off by a median factor of 10, and by up to 10⁵. The other 14 were off by a median factor of about 6,000, and by up to 10¹⁰ or more, nearly all too low, as were all 7 at attractive centres.", "barriers": "Missed. The cross-sections' own had a value for only 11, which missed by 0.02 eV on average, or as much as their size. Of the 16 classical barriers on the curves, 8 were under 0.1 eV, and the rest were 0.12 to 2.3 eV. So a high barrier or a small cross-section here doesn't show that the real capture is slow."}, "known_error": "A random sample, of 69 levels of 25 defects, was repeated in HSE06 in a cell about twice as large, at one k-point. In gaps over 2 eV the levels moved by 0.3% of the gap on average, the relaxation energies by 1.5% of their mean and the barriers by 5% of theirs. In narrower gaps those were 1.3%, 7% and 27%, the last mostly in a few cases. Cross-sections typically moved under twofold, but at worst by over 10⁵ (in Ge). By the later, fuller set of those repeats, about one in nine distances between the minima, and one in seven Huang–Rhys factors, moved by 10% or more. Searching 26 crossings in all coordinates changed their barriers by about 20% of their mean, and lowered 5 by over 0.1 eV. In a small cell, VASP's HSE06 repeated 172 sums of the two relaxation energies to 0.3% of their mean in the wider gaps, and to 0.5% in the narrower. In one more it ended in another electronic state, and was 55% higher. A barrier that rests on an extended curve is rough. Searching 61 defects again, with three times the random moves, found a lower state at 7 of their 183 stable charges (4%).", "definitions": "Q is the mass-weighted distance along the straight line from the higher charge's minimum (x = 0) to the lower's (x = 1). A charge's relaxation energy is its energy at the other's structure above its own minimum. Its phonon energy is from the cell's curvature along Q about that minimum, and its Huang–Rhys factor counts the phonons in its relaxation. A barrier on the curves is the least classical energy at which the two states meet, with the carrier at its band's edge. Tunnelling or a crossing off the line can make a real activation energy far lower, and a repulsive centre's field adds to it. Marcus's is (released − λ)²/4λ, for the mean relaxation energy λ, where the two are within twofold. A capture is inverted if it releases more than the final charge's relaxation energy. Light's energies are vertical ones, between the level and that band's edge. They're given where they lie in the gap and both charges keep the carrier on the defect, and don't show that it glows. A width is at half height, for a Gaussian. It takes one vibration along the line for all those in the cell, and so is narrower than they would give wherever soft and stiff ones both take part. A cross-section is for direct capture by many phonons alone, into one final structure, and is the coefficient over √(3kT/m), with the density-of-states mass. It leaves out capture through excited or hydrogen-like states, other vibrations, Auger capture and light, so a real one can be far larger. The carrier is taken to be in its band, though many oxides trap holes by themselves. A host's atom between the sites, with an empty site beside it, has sometimes just swung aside by about 1 Å, with its bonds whole. A small v is a vacancy.", "notes_with_values_in_HSE06_unless_they_name_another_method": ["Some of these results are doubtful; see the notes after them."], "band_gap_eV": {"HSE06": 1.35, "DD-r²SCAN": 1.48, "HISS": 1.73, "r²SCAN": 1.03}, "level_above_valence_band_eV": {"HSE06": 0.05, "DD-r²SCAN": 0.0, "HISS": 0.16, "r²SCAN": -0.15}, "distance_between_the_minima_u½Å": {"HSE06": 5.47, "DD-r²SCAN": 5.03, "HISS": 5.97, "r²SCAN": 2.33}, "longest_move_of_an_atom_Å": {"HSE06": 0.43, "DD-r²SCAN": 0.38, "HISS": 0.49, "r²SCAN": 0.11}, "part_of_each_relaxation_energy_from_ions_beyond_the_cell_eV": 0.03, "states": [{"charge": 2, "net_spin_μB": 2, "structure_in_HSE06": "One Ga lies 0.43 Å from a 4-fold site of P, with 4 In at 2.75 to 3.48 Å.", "relaxation_is_a_rough_one_from_an_extended_curve_in": "HSE06, DD-r²SCAN, HISS and r²SCAN", "relaxation_energy_eV": {"HSE06": 0.29, "DD-r²SCAN": 0.21, "HISS": 0.39, "r²SCAN": 0.09}, "phonon_energy_meV": {"HSE06": 8, "DD-r²SCAN": 8, "HISS": 9, "r²SCAN": 8}, "Huang_Rhys_factor": {"HSE06": 31.0, "DD-r²SCAN": 23.0, "HISS": 40.0, "r²SCAN": 8.7}}, {"charge": 1, "net_spin_μB": 3, "structure_in_HSE06": "One Ga lies on a 4-fold site of P, with 4 In at 2.75 to 2.77 Å.", "relaxation_energy_eV": {"HSE06": 0.67, "DD-r²SCAN": 0.6, "HISS": 0.79, "r²SCAN": 0.16}, "phonon_energy_meV": {"HSE06": 17, "DD-r²SCAN": 17, "HISS": 18, "r²SCAN": 15}, "Huang_Rhys_factor": {"HSE06": 37.0, "DD-r²SCAN": 33.0, "HISS": 43.0, "r²SCAN": 9.4}}], "electron_capture": {"reaction": "Ga_P(+2) + e⁻ → Ga_P(+1)", "centre": "attractive", "energy_released_eV": {"HSE06": 1.3, "DD-r²SCAN": 1.47, "HISS": 1.56, "r²SCAN": 1.18}, "barrier_rests_on_an_extended_curve_in": "HSE06, DD-r²SCAN, HISS and r²SCAN", "barrier_on_the_curves_eV": {"HSE06": 0.11, "DD-r²SCAN": 0.21, "HISS": "0.2 to 0.3, by where the extension begins", "r²SCAN": "0.5 to 0.9, by where the extension begins"}, "Marcus's_barrier_eV": {"r²SCAN": 2.22}, "emitted_light_eV": {"HSE06": 0.63, "DD-r²SCAN": 0.88, "HISS": 0.77, "r²SCAN": 1.03}, "its_width_at_0_K_eV": {"HSE06": 0.23, "DD-r²SCAN": 0.24, "HISS": 0.24, "r²SCAN": 0.15}, "doubts_on_the_cross_section": "An attractive centre often captures much faster through its hydrogen-like states.", "direct_multiphonon_cross_section_at_300_K_cm²": {"HSE06": 1.3e-16, "DD-r²SCAN": 5.3e-18}, "its_range_among_the_hybrids_in_decades": 1.4, "in_HSE06": {"coupling_eV_per_u½Å": 0.0068, "coupling_taken_at": "Ga_P(+2)", "Sommerfeld_factor_at_300_K": 7.3, "coefficient_at_300_K_cm³_per_s": 5.4e-09, "cross_section_cm²": {"150 K": 1e-17, "450 K": 2.8e-16}, "its_activation_energy_near_300_K_eV": 0.06}}, "hole_capture": {"reaction": "Ga_P(+1) + h⁺ → Ga_P(+2)", "centre": "repulsive", "energy_released_eV": {"HSE06": 0.05, "DD-r²SCAN": 0.0, "HISS": 0.16, "r²SCAN": -0.15}, "barrier_on_the_curves_eV": {"HSE06": 0.08, "DD-r²SCAN": 0.08, "HISS": 0.06, "r²SCAN": 0.15}, "Marcus's_barrier_eV": {"r²SCAN": 0.15}, "absorbed_light_that_frees_the_carrier_eV": {"HSE06": 0.72, "DD-r²SCAN": 0.6, "HISS": 0.96}, "direct_multiphonon_cross_section_at_300_K_cm²": {"HSE06": 2.9e-16, "DD-r²SCAN": 2.6e-16, "HISS": 8e-16}, "its_range_among_the_hybrids_in_decades": 0.5, "in_HSE06": {"coupling_eV_per_u½Å": 0.016, "coupling_taken_at": "Ga_P(+2)", "Sommerfeld_factor_at_300_K": 0.081, "coefficient_at_300_K_cm³_per_s": 4.2e-09, "cross_section_cm²": {"150 K": 1.4e-17, "450 K": 8.1e-16}, "its_activation_energy_near_300_K_eV": 0.08}}, "agreement_between_methods": {"the_level_lies": {"in the gap's lower half": "HSE06, DD-r²SCAN and HISS", "outside the gap": "r²SCAN"}, "the_lower_barrier_on_the_curves_is": {"neither, within 0.05 eV or both too high": "HSE06", "the hole's": "DD-r²SCAN"}, "the_electron's_capture_is": {"inverted": "HSE06, DD-r²SCAN, HISS and r²SCAN"}, "the_hole's_capture_is": {"not inverted": "HSE06, DD-r²SCAN, HISS and r²SCAN"}, "range_of_λ_among_the_hybrids_as_percent_of_its_mean": 39}, "atoms_in_HSE06": {"orbital_that_takes_the_carrier": "By Löwdin's projections at x = 0.5 and one k-point, which can make like atoms differ, it has 33% on Ga1 (mostly p) and 18% on In4 (mostly p), and 11% on the half of the atoms that is furthest from the defect.", "bonds_and_near_distances_that_change_most_Å_from_+2_to_+1": ["In4–Ga1 3.481 → 2.752", "In4–P3 2.492 → 2.537", "P2–In4 2.494 → 2.537", "In4–P1 2.494 → 2.537", "P2–In6 2.610 → 2.570", "In5–P1 2.610 → 2.570"], "columns": "atom | place at x = 0, in Å from the defect's middle | move to x = 1, in Å | moments at x = 0 and 1, in μB | Bader charges likewise", "nearest_atoms": ["Ga1 | 0.00 0.00 0.00 | 0.25 0.25 -0.25 | 0.59 0.85 | 0.01 -0.14", "In1 | -1.38 1.94 1.39 | 0.04 -0.10 -0.04 | 0.18 0.23 | 0.78 0.78", "In2 | -1.38 -1.39 -1.94 | 0.04 0.04 0.10 | 0.18 0.23 | 0.78 0.78", "In3 | 1.94 -1.39 1.39 | -0.09 0.04 -0.04 | 0.19 0.24 | 0.78 0.79", "In4 | 2.01 2.01 -2.01 | -0.17 -0.17 0.17 | 0.01 0.23 | 0.87 0.78", "P1 | 3.22 0.20 -3.22 | 0.01 0.04 -0.01 | 0.00 0.06 | -0.96 -0.97", "P2 | 3.22 3.22 -0.20 | 0.01 0.01 -0.04 | 0.00 0.06 | -0.96 -0.97", "P3 | 0.20 3.22 -3.22 | 0.04 0.01 -0.01 | 0.00 0.06 | -0.96 -0.97", "In5 | 4.71 1.73 -4.71 | -0.01 0.01 0.01 | 0.00 0.01 | 0.97 0.98", "In6 | 4.71 4.71 -1.73 | -0.01 -0.01 -0.01 | 0.00 0.01 | 0.97 0.98"]}, "curves_in_HSE06": {"columns": "x | Q in u½Å | the cell's energy in eV above its own minimum, of Ga_P(+2) | of Ga_P(+1). Brackets mark a point that the curve leaves out, as one charge's electrons are changing their state there or before it, and a dash one that wasn't obtained.", "points": ["-2.70 | -14.76 | 2.595 | –", "-2.04 | -11.14 | 1.415 | –", "-1.39 | -7.60 | 0.616 | (2.082)", "-0.70 | -3.80 | 0.139 | (1.395)", "0.00 | 0.00 | 0.000 | 0.638", "0.25 | 1.37 | 0.015 | 0.400", "0.50 | 2.74 | 0.058 | 0.200", "0.75 | 4.10 | 0.127 | 0.057", "1.00 | 5.47 | (0.224) | 0.000", "1.40 | 7.68 | (0.467) | 0.240", "1.61 | 8.81 | – | 0.659", "1.82 | 9.97 | – | 1.478", "2.00 | 10.97 | – | 2.693"]}, "repeats": {"HSE06_in_64_sites_at_one_k_point": {"note": "A relaxation energy is a rough one, from an extended curve.", "level_above_valence_band_eV": 0.1, "distance_u½Å": 5.05, "relaxation_energies_eV": [0.3, 0.63], "barriers_eV": {"electron": 0.09, "hole": 0.05}}, "HSE06_in_512_sites_at_one_k_point": {"note": "A relaxation energy is a rough one, from an extended curve.", "level_above_valence_band_eV": 0.04, "distance_u½Å": 5.55, "relaxation_energies_eV": [0.28, 0.67], "barriers_eV": {"hole": 0.08}, "cross_sections_at_300_K_cm²": {"electron": 7.4e-17, "hole": 1.9e-16}}}, "host_crystal": {"primitive_cell_Å": ["2.9534 -2.9534 0.0000", "-2.9534 0.0000 -2.9533", "2.9534 2.9534 0.0000"], "supercell_matrix": [[-3, -6, -3], [-3, 0, 3], [-3, 0, -3]], "nearest_image_Å": 17.7, "means_over_directions_in_r²SCAN": {"optical_permittivity": 9.74, "static_permittivity": 12.7, "mean_longitudinal_optical_phonon_meV": 42}, "masses_of_one_band_and_valley_in_HSE06": {"electron": {"density_of_states": 0.081, "harmonic_mean": 0.081}, "hole": {"density_of_states": 0.68, "harmonic_mean": 0.17}}}, "notes_on_the_results": {"notes_with_values_in_HSE06_unless_they_name_another_method": ["Ga_P(+2) is never the lowest charge (a negative U), by at least 0.02 eV: +4 and +1 are equal at 0.07 eV from the valence band's edge.", "The search for starts, in HSE06 or r²SCAN, met a state well under its own lowest Ga_P(+2), at this charge or another, in which the host had rearranged further or another defect had formed. That state wasn't taken as a start.", "In the search for starts Ga_P(+2) had another spin within 0.1 eV, so its spin is undecided.", "The search for starts, in HSE06 or r²SCAN, met a state a little under its own lowest Ga_P(+1), at this charge or another, in which the host had rearranged further or another defect had formed. That state wasn't taken as a start.", "In HISS the range of the electron's barrier includes an extension from a point at which two orbitals seem to mix, which tends to be too high.", "In r²SCAN an atom ended over 0.25 Å from its start, so the values are for another structure than HSE06's.", "In r²SCAN the level lies outside the gap, so one of the two charges would give up its carrier to a band.", "In this host bonds that should be equal can come out slightly unequal. "]}, "run_times": ["HSE06 relaxation and search for lower electronic states in our DFT code, 3 runs (216 atoms): 27 to 41 s each on one H200.", "HSE06 in our DFT code: both charges' relaxations, the points of both curves, and the searches for lower electronic states, 3 runs (64 to 512 atoms): 103 to 2,081 s each on one H200.", "HSE06 relaxation of the perfect supercell, and band edges in the primitive cell, in our DFT code, 3 runs (64 to 512 atoms): 12 to 30 s each on one H200.", "HSE06 electron–phonon couplings with the band edges in our DFT code, 2 runs (216 to 512 atoms): 244 to 1,642 s each on one H200.", "DD-r²SCAN in our DFT code: both charges' relaxations, the points of both curves, and the searches for lower electronic states (216 atoms): 504 s on one H200.", "DD-r²SCAN relaxation of the perfect supercell, and band edges in the primitive cell, in our DFT code (216 atoms): 21 s on one H200.", "HISS in our DFT code: both charges' relaxations, the points of both curves, and the searches for lower electronic states (216 atoms): 517 s on one H200.", "HISS relaxation of the perfect supercell, and band edges in the primitive cell, in our DFT code (216 atoms): 27 s on one H200.", "r²SCAN in our DFT code: both charges' relaxations, the points of both curves, and the searches for lower electronic states (216 atoms): 1,767 s on 32 vCPUs (AMD EPYC).", "r²SCAN relaxation of the perfect supercell, and band edges in the primitive cell, in our DFT code (216 atoms): 27 s on 32 vCPUs (AMD EPYC)."]}